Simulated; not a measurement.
{"formula": "Ba2PtZn2", "space_group": "C2/m", "property": "electric field gradients and quadrupole couplings", "method": {"name": "r²SCAN", "program": "dft", "known_error": "These runs use's own PAW data, which differ from the ground state's."}, "notes": ["The gradients are for atoms at rest. Vzz is the tensor's principal value of largest size. A coupling is the size of eQVzz/h, for the isotope's tabulated quadrupole moment Q (Stone, IAEA, INDC(NDS)-0833, 2021). A site's number counts its element's sites in the structure's order.", "Spin–orbit coupling is left out, which can move the gradients at and beside Pt. In our tests it moved some heavy elements' by next to nothing, and Bi's in Bi₂Se₃ by over half.", "We haven't compared a gradient at Pt with measurement, so the known error doesn't cover it."], "caution": "Some of these results are doubtful; see the notes after them.", "structure": {"cell": {"a": 12.122, "b": 4.372, "c": 12.293, "beta": 113.5}, "sites": [["Ba", "4i", 0.0881, 0, 0.3872], ["Ba", "4i", 0.2982, 0, 0.867], ["Pt", "4i", 0.4277, 0, 0.1834], ["Zn", "4i", 0.0359, 0, 0.9088], ["Zn", "4i", 0.3722, 0, 0.3641]], "relaxed_in": "r²SCAN", "starting_structure": "a calculated one from the Alexandria database"}, "values": {"sites": {"Ba1": {"Vzz_1e21_V_per_m2": -5.45, "asymmetry": 0.86, "isotope": "137Ba", "quadrupole_coupling_size_MHz": 31.1, "highest_NQR_line_MHz": 17.4}, "Ba2": {"Vzz_1e21_V_per_m2": -8.33, "asymmetry": 0.2, "isotope": "137Ba", "quadrupole_coupling_size_MHz": 47.6, "highest_NQR_line_MHz": 23.9}, "Pt": {"Vzz_1e21_V_per_m2": 20.9, "asymmetry": 0.55, "Vzz_axis": "at 90° to its shortest bond (to Zn)"}, "Zn1": {"Vzz_1e21_V_per_m2": 8.08, "asymmetry": 0.18, "isotope": "67Zn", "quadrupole_coupling_size_MHz": 23.8, "highest_NQR_line_MHz": 7.1}, "Zn2": {"Vzz_1e21_V_per_m2": -7.12, "asymmetry": 0.28, "isotope": "67Zn", "quadrupole_coupling_size_MHz": 21.0, "highest_NQR_line_MHz": 6.21}}}, "ground_state": {"method": "r²SCAN", "program": "dft", "energy_above_hull_meV_per_atom": 32, "magnetic_order": "none"}, "notes_on_the_results": {"notes": ["By Löwdin's projections in the DFT code, Pt's d orbitals hold 9.29 electrons, and dxy + dx²−y² − (dxz + dyz)/2 − dz² is −0.02, with z along the axis of Vzz. These counts move charge from anions to cations, so they compare only between sites with like neighbours, and to about 0.03 electron. A positive imbalance makes Vzz more positive, but uneven p orbitals, which aren't counted, often outweigh it.", "The gradient at Pt is what is left of large parts that cancel.", "At Ba1, Ba2, Zn1 and Zn2, a coarser mesh of k-points may change the gradient by up to a quarter, or by 0.04 × 10²¹ V/m² where it is small.", "Where the asymmetry is near 1, Vzz's sign and axis say little."]}, "run_times": {"this_property": ["r²SCAN single point with electric field gradients (10 atoms, 1,458 k-points): 75 s on 16 vCPUs (Intel Xeon).", "r²SCAN single point with electric field gradients on a coarser k-mesh as a check (10 atoms, 675 k-points): 94 s on 4 vCPUs (Intel Xeon).", "r²SCAN single point (10 atoms, 320 k-points): 18 s on 16 vCPUs (AMD EPYC).", "Together these used 31 vCPU-minutes."]}}